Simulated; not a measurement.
{"formula": "Rb2PtAs2S6", "space_group": "P-3", "property": "refractive index and optical absorption", "method": {"name": "r²SCAN+rVV10 by independent particles, moved to HSE06's gap, without excitons, local fields, phonons or spin–orbit coupling", "program": "dft", "known_error": "In our tests on 54 crystals with direct gaps over 1.2 eV, it missed the refractive index measured below the gap by 3% on average, while Abbe numbers were about a quarter too high, and absorption near the edge was often only half the measured."}, "notes": ["If p, d or f levels of Pt form a band edge, spin–orbit coupling mixes them, which can brighten a weak or forbidden transition, though not one that parity forbids.", "The onsets share the error of HSE06's gap. In our tests on nine compounds of Pd, Pt or Ir without moments, none an oxide, fluoride or chloride, HSE06 missed the measured gap by 0.3 eV on average, either way.", "Coordinates of k are in the reciprocal axes of the conventional cell."], "caution": "The crystal's structure or ground state is in some doubt; see the notes after the results.", "values": {"refractive_index_at_long_wavelengths": 2.59, "electronic_permittivity": 6.71, "refractive_index_at_589_nm": 3.0, "refractive_index_at_589_nm_by_polarisation": {"across c": 3.19, "along c": 2.58}, "birefringence_at_long_wavelengths": 0.357, "birefringence_at_589_nm": 0.616, "abbe_number": null, "onset_of_direct_absorption_at_1_per_μm_eV": 2.17, "onset_above_band_gap_eV": 0.55, "onset_of_direct_absorption_at_10_per_μm_eV": 2.39, "direct_absorption_at_589_nm_per_μm": 0, "efficiency_of_an_ideal_solar_cell_0.5_μm_thick_by_direct_absorption_percent": 13.3}, "structure": {"cell": {"a": 6.533, "c": 7.361}, "sites": [["Rb", "2d", "1/3", "2/3", 0.4124], ["Pt", "1a", 0, 0, 0], ["As", "2d", "1/3", "2/3", 0.9556], ["S", "6g", 0.1164, 0.3273, 0.7978]], "relaxed_in": "r²SCAN+rVV10", "starting_structure": "a calculated one, made by putting other elements into a structure from the Materials Project or the Crystallography Open Database and relaxing it with the learned potential PET-OMat"}, "ground_state": {"method": "r²SCAN+rVV10", "program": "dft", "energy_above_hull_meV_per_atom": 8, "magnetic_order": "none"}, "notes_on_the_results": {"notes": ["Every transition is moved up by 0.66 eV, which makes the least direct gap 2.16 eV, as in HSE06. The band gap in HSE06 is 1.63 eV, and without phonons nothing is absorbed between the two.", "The transition across r²SCAN+rVV10's least direct gap, at a point near k = (0.34, 0, 0.36), is weak: its Kane energy 2|p|²/m is 0.03 eV, as a mean over polarisations (0.05 across c and 0.01 along c). The first transition at that point whose mean Kane energy is 1 eV or more lies 1.26 eV higher.", "The polarisations' onsets lie close together: their spread, from where one reaches 1 per μm to where all do, is 0.02 eV.", "Up to 9 eV, the mean ε₂, smoothed by 0.1 eV, has peaks of 2.1 at 2.4 eV, 7.9 at 3.4 eV, 8.7 at 5.7 eV and 6.6 at 7.5 eV.", "The mean index rises by 0.0571 from 656 to 486 nm, for an Abbe number of 35.2, which doesn't count, since the crystal absorbs at or near those wavelengths.", "Sunlight (AM1.5G) offers 24.7 mA/cm² above the band gap of 1.63 eV, of which a film 500 nm thick on a mirror, with no reflection at its front, absorbs 11.1 by direct transitions. With only the radiative loss of a perfect absorber with that gap, a film's efficiency would be 13.3%. With so indirect a gap a real film also absorbs with a phonon's help, as silicon does, and could be far more efficient.", "The remaining notes are on the crystal's structure and ground state.", "At its size, the gap in r²SCAN+rVV10 is typically 20 to 40% too narrow, by our tests, and can be under half the real one."]}, "run_times": {"this_property": ["HSE06 single point with band energies (11 atoms, 4×4×4 k-mesh, bands at 2 k-points): 14 s on 16 vCPUs (AMD EPYC).", "r²SCAN+rVV10 single point with independent-particle optics (11 atoms, 150 k-points, 75-point k-mesh for the optics, 106 bands, k·p interpolation between the k-points): 43 s on 4 vCPUs (AMD EPYC).", "r²SCAN+rVV10 single point with independent-particle optics (11 atoms, 150 k-points, 1 k-point for the optics, 22 empty bands): 29 s on 4 vCPUs (AMD EPYC).", "Together these used 8.5 vCPU-minutes."]}}